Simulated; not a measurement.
{"formula": "NbMoCo", "space_group": "Fddd", "property": "optical response and colour of a metal", "method": {"name": "r²SCAN", "program": "dft", "known_error": "In our tests on 21 metals, its reflectance near 633 nm missed the measured one by 4 percentage points in the median, but by 19 to 28 in copper, TiN and AuAl₂, and in an earlier test by 38 in VN."}, "notes": ["The spectrum is that of independent particles, without local fields or spin–orbit coupling. The free electrons' damping isn't calculated, but taken as 0.1 eV. The transitions between bands are smeared by 0.1 eV, and their lifetimes, which would smooth peaks and dips, are left out.", "A reflectance is a flat surface's at normal incidence, and the colour is that of its mirror reflection in daylight. They and ε are means over polarisations. The film is free-standing and has that mean ε, and the sunlight is AM1.5G. The sphere is far smaller than the wavelength, and a value for a range is a mean over photon energy.", "The lowest plasmon is taken as the first energy at which ε₁ rises through zero with an ε₂ under 2, or under 5 if that zero is sharp. The strongest peak of energy loss can lie far higher. Over 8 eV ε₁ often grazes zero, so the plasmon can be many eV wide, and another zero could have counted. Its energy hasn't been tested against measurement.", "The remaining notes are on the crystal's structure and ground state.", "r²SCAN puts the magnetic metals Cr, Fe and Co too low in energy beside many of their compounds, so one that has been made can seem unstable, most of all where that element is among its competing phases."], "values": {"unscreened_plasma_energy_of_free_electrons_eV": 2.74, "least_unscreened_plasma_energy_over_polarisations_eV": 2.15, "polarisation_of_plasmon_and_onset": "along b", "lowest_plasmon_eV": 10.08, "interband_onset_eV": null, "reflectance_percent": {"450 nm": 59, "550 nm": 62, "633 nm": 62, "650 nm": 63}, "permittivity_at_633_nm": {"ε1": 0.27, "ε2": 35}, "interband_ε2": {"0.5 eV": 120, "0.75 eV": 74, "1 eV": 63, "1.25 eV": 49, "1.5 eV": 40, "2 eV": 34, "3 eV": 24, "5 eV": 13}, "colour_CIELAB": {"L*": 83, "a*": -1, "b*": 2, "C*": 2}, "sunlight_absorbed_by_an_opaque_piece_percent": 35, "daylight_through_a_10_nm_film_percent": 12, "width_of_hyperbolic_range_eV": 0.0, "absorption_of_a_small_sphere_in_water_um2_per_um3": {"400 to 700 nm": 9.1, "700 to 1350 nm": 3.2}, "mean_interband_ε2_from_800_to_2500_nm": 64}, "structure": {"origin_choice": 2, "cell": {"a": 4.866, "b": 8.4, "c": 17.154}, "sites": [["Nb", "16g", 0.125, 0.125, 0.0451], ["Mo", "16f", 0.125, 0.4527, 0.125], ["Co", "16g", 0.125, 0.125, 0.5017]], "relaxed_in": "r²SCAN", "starting_structure": "a calculated one from the Alexandria database"}, "ground_state": {"method": "r²SCAN", "program": "dft", "energy_above_hull_meV_per_atom": 132, "magnetic_order": "none"}, "notes_on_the_results": {"notes": ["The free electrons' plasma energy is 2.74 eV (2.8 along a, 3.2 along b and 2.2 along c). The plasmon is given for light polarised along b, where the crystal conducts best. That polarisation's ε₁ first rises through zero at 0.73 eV, but with an ε₂ of 74 that is too damped to count as a plasmon. The lowest zero that is sharp, or has little loss, is the plasmon at 10.08 eV.", "For light polarised along b, the ε₂ of the transitions between bands is already over 1 at 0.3 eV, the lowest energy that is looked at, so no onset is given. A clear window, in which it stays under 1 just above the plasmon, is looked for only where the plasmon lies under 5 eV.", "At 633 nm, by axis, ε is −3.7 + 33i along a, −0.33 + 36i along b and 4.9 + 36i along c. Depending on the polarisation, it reflects 63% along a, 63% along b and 61% along c, a contrast of 3 points by the unrounded values.", "The absorption of a small sphere of it in water has no strong, clear peak between 0.5 and 5 eV, but rises to 35 μm² per μm³ by 5 eV. The sphere's plasmon needs ε₁ near −3.5 and a small ε₂.", "From 0.73 eV to 1.64 eV, ε₁ is negative for one polarisation and positive for another, and that is the widest of several such stretches. But to count as hyperbolic it has to be larger in size than ε₂ in both, and no such range is 0.05 eV wide. Within that stretch it comes nearest at 1.16 eV, where ε is 3.0 + 53i along a, −7.1 + 54i along b and −4.2 + 56i along c."]}, "run_times": {"this_property": ["r²SCAN single point with independent-particle optics (12 atoms, 324 k-points, 204 bands, k·p interpolation between the k-points): 4.3 min on 4 vCPUs (Intel Xeon)."]}}